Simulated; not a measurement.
{"formula": "Y3MgZn", "space_group": "Cmcm", "property": "magnetic moments under pressure", "method": {"name": "r²SCAN, from cells of slightly less and more volume with the shape and atoms relaxed, at 0 K", "program": "dft", "known_error": "In our tests of r²SCAN on three strongly magnetic metals, the net moment's fall with pressure was within 12% of the measured one in two of them, but three times too small in YFe₂, and in 29 crystals whose d ln m/d ln V was 1 or more, another meta-GGA found no magnetic order in half, and typically differed by a factor of two in the rest."}, "notes": ["The remaining notes are on the crystal's structure and ground state.", "r²SCAN can give a metal moments that are too large, or that the real one lacks, and can choose the wrong order."], "structure": {"cell": {"a": 5.164, "b": 20, "c": 5.186}, "sites": [["Y", "4c", 0, 0.0628, 0.25], ["Y", "4c", 0, 0.2493, 0.25], ["Y", "4c", 0, 0.4352, 0.25], ["Mg", "4c", 0, 0.8432, 0.25], ["Zn", "4c", 0, 0.6603, 0.25]], "relaxed_in": "r²SCAN", "starting_structure": "a calculated one from the Alexandria database"}, "values": {"log_moment_slope_with_log_volume": 0.28, "hydrostatic_bulk_modulus_GPa": 48.5}, "ground_state": {"method": "r²SCAN", "program": "dft", "energy_above_hull_meV_per_atom": 54, "magnetic_order": "antiferromagnetic"}, "notes_on_the_results": {"notes": ["With 2% less and more volume (steps of 0.02 in ln V), and the shape and atoms relaxed, in the same magnetic order, the pressure changes by +1.00 and −0.94 GPa, which is a bulk modulus of 48.5 GPa. Each 1% of volume changes a by 0.32%, b by 0.34% and c by 0.34%.", "The integral of the spin density's size, which is 0.25 μB per atom, changes by −0.64% when squeezed and by +0.50% when stretched, so d ln m/d ln V is 0.28."]}, "run_times": {"this_property": ["r²SCAN relaxation in a fixed cell, 9 runs (20 atoms, 168 k-points, spin-polarised): from 49 s (2 steps) to 2.5 min (3 steps) on 16 vCPUs, summing to 12 min."]}}